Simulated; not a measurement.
{"formula": "Ca2Zn3Ga4Al", "space_group": "P-4m2", "property": "electric field gradients and quadrupole couplings", "method": {"name": "r²SCAN", "program": "dft", "known_error": "In our tests on 74 crystals, 83 quadrupole couplings of various elements lay typically 10% from the measured ones, and within 25% four times in five, though small ones can be far off."}, "notes": ["The gradients are for atoms at rest. Vzz is the tensor's principal value of largest size. A coupling is the size of eQVzz/h, for the isotope's tabulated quadrupole moment Q (Stone, IAEA, INDC(NDS)-0833, 2021). A site's number counts its element's sites in the structure's order."], "values": {"sites": {"Ca": {"Vzz_1e21_V_per_m2": 1.17, "asymmetry": 0.07, "isotope": "43Ca", "quadrupole_coupling_size_MHz": 1.15, "highest_NQR_line_MHz": 0.247}, "Zn1": {"Vzz_1e21_V_per_m2": -2.03, "asymmetry": 0.0, "isotope": "67Zn", "quadrupole_coupling_size_MHz": 5.98, "highest_NQR_line_MHz": 1.79}, "Zn2": {"Vzz_1e21_V_per_m2": -3.43, "asymmetry": 0.04, "isotope": "67Zn", "quadrupole_coupling_size_MHz": 10.1, "highest_NQR_line_MHz": 3.03}, "Ga1": {"Vzz_1e21_V_per_m2": -6.14, "asymmetry": 0.0, "isotope": "69Ga", "quadrupole_coupling_size_MHz": 25.4, "highest_NQR_line_MHz": 12.7}, "Ga2": {"Vzz_1e21_V_per_m2": -6.15, "asymmetry": 0.0, "isotope": "69Ga", "quadrupole_coupling_size_MHz": 25.4, "highest_NQR_line_MHz": 12.7}, "Ga3": {"Vzz_1e21_V_per_m2": -3.99, "asymmetry": 0.7, "isotope": "69Ga", "quadrupole_coupling_size_MHz": 16.5, "highest_NQR_line_MHz": 8.89}, "Al": {"Vzz_1e21_V_per_m2": -1.32, "asymmetry": 0.0, "Vzz_axis": "along c", "isotope": "27Al", "quadrupole_coupling_size_MHz": 4.67, "highest_NQR_line_MHz": 1.4}}}, "structure": {"cell": {"a": 4.114, "c": 11.142}, "sites": [["Ca", "2g", 0, 0.5, 0.2524], ["Zn", "1a", 0, 0, 0], ["Zn", "2g", 0, 0.5, 0.639], ["Ga", "1c", 0.5, 0.5, 0.5], ["Ga", "1d", 0, 0, 0.5], ["Ga", "2g", 0, 0.5, 0.8592], ["Al", "1b", 0.5, 0.5, 0]], "relaxed_in": "r²SCAN", "starting_structure": "a calculated one from the Alexandria database"}, "ground_state": {"method": "r²SCAN", "program": "dft", "energy_above_hull_meV_per_atom": 8, "magnetic_order": "none"}, "notes_on_the_results": {"notes": ["By Löwdin's projections, Al's p orbital along the axis of Vzz holds 0.79 electrons, and the two across it 0.77 each on average. These counts move charge from anions to cations, so they compare only between sites with like neighbours, and to about 0.03 electron. In our tests an imbalance of under 0.2 electron followed the gradient poorly.", "At Ca, Zn1, Zn2, Ga1, Ga2 and Ga3, a coarser mesh of k-points may change the gradient by up to a quarter, or by 0.04 × 10²¹ V/m² where it is small."]}, "run_times": {"this_property": ["r²SCAN single point with electric field gradients (10 atoms, 1,960 k-points): 25 s on 16 vCPUs (AMD EPYC).", "r²SCAN single point with electric field gradients (10 atoms, 968 k-points): 48 s on 4 vCPUs (AMD EPYC).", "r²SCAN single point (10 atoms, 432 k-points): 33 s on 4 vCPUs (AMD EPYC).", "Together these used 12 vCPU-minutes."]}}